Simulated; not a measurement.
{"formula": "Th6As2P3S", "space_group": "C2/m", "property": "Bader charges", "method": {"name": "r²SCAN+rVV10, with Bader's analysis of the density", "program": "our DFT code", "known_error": "In our tests on over 100 crystals, our DFT code's and VASP's mean charges of an element differed by 0.01 e in the median, and by about 0.3 e at most, in perchlorates, where our DFT code's match a calculation with all the electrons."}, "notes": ["A Bader charge is not an oxidation state: in a salt it's usually smaller, and in an alloy it also counts how the atoms share the space.", "Our own script averages the atoms' charges, and gives any maximum of the density on a bond between two like atoms of a non-metal or metalloid to those atoms.", "Electrons between the atoms, as in an electride, count as an atom's unless the density has a maximum there.", "The values leave out spin–orbit coupling."], "structure": {"cell": {"a": 18.141, "b": 4.153, "c": 8.324, "beta": 103.61}, "sites": [["Th", "4i", 0.1644, 0, 0.0908], ["Th", "4i", 0.1681, 0, 0.5756], ["Th", "4i", 0.4965, 0, 0.7534], ["As", "4i", 0.3344, 0, 0.1677], ["P", "2a", 0, 0, 0], ["P", "4i", 0.3322, 0, 0.6656], ["S", "2c", 0, 0, 0.5]], "relaxed_in": "r²SCAN+rVV10", "starting_structure": "a calculated one from the Alexandria database"}, "values": {"mean_charges_e": {"Th": 1.84, "As": -1.79, "P": -1.96, "S": -1.58}, "mean_basin_volumes_Å3": {"Th": 23.1, "As": 29.6, "P": 27.1, "S": 26.0}}, "ground_state": {"method": "r²SCAN+rVV10", "program": "our DFT code", "energy_above_hull_meV_per_atom": 6, "magnetic_order": "none"}, "run_times": {"this_property": ["Our DFT code, r²SCAN+rVV10 single point with Bader charges (12 atoms, 288 k-points): 31 s on 16 vCPUs (Intel Xeon)."]}}